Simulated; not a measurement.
{"formula": "BaAg4Se3", "space_group": "Cmcm", "property": "spin–orbit splittings at the band edges", "method": {"name": "r²SCAN with spin–orbit coupling", "program": "dft", "known_error": "In our tests on 11 semiconductors with no atom heavier than tellurium, r²SCAN's split-off energies were typically 5% under the measured ones (in Carrier and Wei, arXiv:cond-mat/0403409), while its gaps are usually too narrow, and its spin splittings have had only one test against measurement (Sakano et al., arXiv:1205.3005)."}, "notes": ["The bands, and so the gap, were made self-consistent with spin–orbit coupling, with no atom moved.", "The crystal has an inversion, which with time reversal keeps every level twofold, so no band's spins are split.", "The remaining notes are on the crystal's structure and ground state.", "r²SCAN puts Cu's and Ag's filled d levels too high, so such a compound's gap is typically 0.6 to 1.1 eV too narrow, and can close."], "structure": {"cell": {"a": 4.488, "b": 15.261, "c": 11.316}, "sites": [["Ag", "8f", 0, -0.0016, 0.1264], ["Ag", "8f", 0, 0.4035, 0.01], ["Ba", "4c", 0, 0.754, 0.25], ["Se", "4c", 0, 0.4244, 0.25], ["Se", "8f", 0, 0.1638, 0.0625]], "relaxed_in": "r²SCAN", "starting_structure": "a calculated one, made by putting other elements into a structure from the Materials Project or the Crystallography Open Database and relaxing it with the learned potential PET-OMat"}, "values": {"r²SCAN_gap_without_the_coupling_eV": 0.44, "r²SCAN_gap_with_the_coupling_eV": 0.42, "valence_top_at": "Γ", "conduction_bottom_at": "Γ", "valence_spin_splitting_meV": 0, "valence_spin_splitting_coefficient_α_eV_Å": 0, "conduction_spin_splitting_meV": 0, "conduction_spin_splitting_coefficient_α_eV_Å": 0}, "ground_state": {"method": "r²SCAN", "program": "dft", "energy_above_hull_meV_per_atom": 13, "magnetic_order": "none"}, "notes_on_the_results": {"notes": ["Without the coupling, neither edge is a threefold level that lies clear of the other bands, so no split-off energy is given."]}, "run_times": {"this_property": ["r²SCAN+SOC single point with band energies (16 atoms, 48 k-points, with a search for the band edges over many further k-points): 31 s on 16 vCPUs (AMD EPYC)."]}}